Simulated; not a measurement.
{"formula": "La2AgAl3Ge4", "space_group": "P-4m2", "property": "plasma frequency and Fermi velocity", "method": {"name": "r²SCAN", "program": "The DFT code and BoltzTraP2 26.3.1", "known_error": "In our tests on 28 metals, its plasma frequencies missed the measured ones by 13% in the median and were mostly too high, most of all in the magnets Fe and FeSn, at 1.7 and 2.6 times the measured."}, "notes": ["BoltzTraP2 interpolated the bands from 252 irreducible k-points. The sums over the Fermi surface are at 300 K, without spin–orbit coupling. The plasma frequency is Drude's, unscreened. All electrons are taken to have one mean free path λ, which isn't calculated. Correlations that make electrons heavier are left out."], "values": {"plasma_frequency_eV": 4.99, "rms_fermi_velocity_1e5_m_per_s": 8.24, "resistivity_times_mean_free_path_1e-16_ohm_m2": 17.3, "lowest_plasma_frequency_eV": 1.81, "highest_plasma_frequency_eV": 5.97, "resistivity_times_mean_free_path_along_best_axis_1e-16_ohm_m2": 12.2, "resistivity_times_mean_free_path_along_worst_axis_1e-16_ohm_m2": 105}, "structure": {"cell": {"a": 4.686, "c": 9.655}, "sites": [["La", "2g", 0, 0.5, 0.2547], ["Ag", "1a", 0, 0, 0], ["Al", "1b", 0.5, 0.5, 0], ["Al", "2g", 0, 0.5, 0.6104], ["Ge", "1c", 0.5, 0.5, 0.5], ["Ge", "1d", 0, 0, 0.5], ["Ge", "2g", 0, 0.5, 0.8675]], "relaxed_in": "r²SCAN", "starting_structure": "a calculated one from the Alexandria database"}, "ground_state": {"method": "r²SCAN", "program": "dft", "energy_above_hull_meV_per_atom": 116, "magnetic_order": "none"}, "notes_on_the_results": {"notes": ["The plasma frequency is 5.97 eV in the ab plane and 1.81 along c, with a root mean square of 4.99. On their own k-mesh, these sums have 0.30 states per eV and atom at the Fermi level.", "The resistivity times λ is 12.2 × 10⁻¹⁶ Ω m² in the ab plane and 105 along c, with a harmonic mean of 17.3."]}, "run_times": {"this_property": ["r²SCAN single point with band energies (10 atoms, 196 k-points, bands at 50 k-points): 23 s on 4 vCPUs (Intel Xeon).", "r²SCAN single point with band energies, 4 runs (10 atoms, 196 k-points): from 8 s (bands at 105 k-points) to 24 s (bands at 320 k-points) on 16 vCPUs (AMD EPYC), summing to 62 s.", "BoltzTraP2, band interpolation and Boltzmann transport, 3 runs (10 atoms, 6 bands): from 6 s (50 irreducible k-points) to 7 s (252 irreducible k-points) on 4 vCPUs (AMD EPYC), summing to 20 s.", "Together these used 19 vCPU-minutes."]}}